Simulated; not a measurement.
{"formula": "SrZrV2O8", "space_group": "P-3m1", "property": "electronic permittivity and Born charges", "method": {"name": "HSE06 perturbation theory, with the ions held, on the structure from r²SCAN", "program": "dft", "known_error": "In our tests of HSE06 on 19 crystals without moments, the electronic permittivity was typically 2% from the measured one, and at worst 35% too low."}, "notes": ["The indices and the reflectance, at normal incidence, hold well below the gap and above the vibrations, and the polarisability is by Clausius and Mossotti's relation. A single permittivity is a mean over directions, and the single index and the reflectance follow from the mean electronic permittivity. The principal indices are listed lowest first, and the birefringence is their spread.", "Tensors have x along a and y in the plane of a and b, and a Born tensor is that of the atom at its site's listed position, with a row for each direction of the field. An element's sites are numbered in the structure's order.", "The remaining notes are on the crystal's structure and ground state.", "In our tests on thirteen oxides of pentavalent V, the gap in r²SCAN was from 13% narrower than the measured one to 30% wider, and more often wider."], "caution": "Some of these results are doubtful; see the notes after them.", "values": {"electronic_permittivity": 3.54, "refractive_index": 1.88, "principal_refractive_indices": [1.837, 1.902, 1.902], "birefringence": 0.064, "reflectance_below_the_gap": 0.093, "electronic_polarisability_Å3_per_formula_unit": 20.6, "electronic_permittivity_tensor": [[3.62, 0, 0], [0, 3.62, 0], [0, 0, 3.38]], "born_charges_e": [{"site": "Sr", "mean": 2.57, "tensor": [[2.54, 0, 0], [0, 2.54, 0], [0, 0, 2.62]]}, {"site": "Zr", "mean": 6.91, "tensor": [[6.86, 0, 0], [0, 6.86, 0], [0, 0, 7.0]]}, {"site": "V", "mean": 4.26, "tensor": [[4.63, 0, 0], [0, 4.63, 0], [0, 0, 3.51]]}, {"site": "O1", "mean": -1.43, "tensor": [[-0.83, 0, 0], [0, -0.83, 0], [0, 0, -2.61]]}, {"site": "O2", "mean": -2.52, "tensor": [[-3.78, 1.64, 1.51], [1.64, -1.89, -0.87], [1.1, -0.64, -1.9]]}]}, "structure": {"cell": {"a": 5.61, "c": 6.902}, "sites": [["Sr", "1a", 0, 0, 0], ["Zr", "1b", 0, 0, 0.5], ["V", "2d", "1/3", "2/3", 0.2285], ["O", "2d", "1/3", "2/3", 0.9921], ["O", "6i", 0.1637, 0.8363, 0.3062]], "relaxed_in": "r²SCAN", "starting_structure": "a calculated one from the Alexandria database"}, "ground_state": {"method": "r²SCAN", "program": "dft", "energy_above_hull_meV_per_atom": 18, "magnetic_order": "none"}, "notes_on_the_results": {"notes": ["The structure's stability wasn't tested in HSE06. In r²SCAN a vibration at Γ is imaginary, at 54i cm⁻¹."]}, "run_times": {"this_property": ["HSE06 single point (12 atoms, 18 k-points): 13 s on 16 vCPUs (Intel Xeon).", "HSE06 DFPT permittivity and Born charges with their ground state (12 atoms, 18 k-points, further k-points of its own for the field's response): 42 s on 16 vCPUs (Intel Xeon).", "Together these used 15 vCPU-minutes."]}}